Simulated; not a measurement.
{"formula": "PbAl2O4", "space_group": "Ama2", "property": "surface energy and band edges", "of": {"face": "(1 2 0)", "terminations": ["Pb, with AlO at 0.32 Å beneath it as cut", "Al, with O at 0.15 Å beneath it as cut"]}, "method": {"name": "r²SCAN on a slab", "program": "dft"}, "notes": ["The cut breaks 6.1 Al–O (1.75 to 1.77 Å) and 2.0 Pb–O (2.42 Å) bonds per nm², besides 2.0 Pb–O (2.81 Å) contacts, for the two new faces together.", "The slab's two sides differ, so its energy and stress are their means, and any pair of numbers is in the order of the terminations.", "The slab is bare and stoichiometric. A learned potential (PET-OMat) chose its cut.", "The values leave out spin–orbit coupling.", "The remaining notes are on the crystal's structure and ground state.", "The gap in r²SCAN is typically 20 to 30% too narrow, by our tests.", "With spin–orbit coupling a gap in r²SCAN is usually too narrow, so it needn't be nearer the real one than the gap without."], "caution": "Some of these results are doubtful; see the notes after them.", "structure": {"cell": {"a": 8.467, "b": 9.252, "c": 5.084}, "sites": [["Pb", "4b", 0.25, 0.0299, 0], ["Al", "8c", 0.0542, 0.1718, 0.4687], ["O", "4a", 0, 0, 0.3588], ["O", "4b", 0.25, 0.1856, 0.3501], ["O", "8c", 0.0555, 0.1911, 0.8126]], "relaxed_in": "r²SCAN", "starting_structure": "a measured one from the Crystallography Open Database", "slab": {"atoms": 70, "thickness_A": 20.3, "surface_cell": {"a": 5.08, "b": 9.98, "gamma": 75.2}}}, "values": {"mean_surface_energy_J_per_m2": null, "ionisation_energy_eV": null, "electron_affinity_eV": null}, "ground_state": {"method": "r²SCAN", "program": "dft", "energy_above_hull_meV_per_atom": 6, "magnetic_order": "none"}, "notes_on_the_results": {"notes": ["As cut, the slab has an electric field inside, from a polar cut or from charge that passes between its sides, and it wasn't relaxed. Another termination of this face needn't have one. Such a field tilts a slab's levels, and makes its energy depend on its thickness. So its figures are unreliable, and none is given as a value."], "on_the_method": {"known_error": "None applies, since it gives no value."}}, "run_times": {"this_property": ["The learned potential PET-OMat, first guess at the structure, which DFT may not use (14 atoms): 14 s on 4 vCPUs (AMD EPYC).", "The learned potential PET-OMat, screening and relaxations of candidate slabs, 4 runs (at most 128 atoms): from 3.0 min (1 face) to 11 min (13 faces) on 16 vCPUs (AMD EPYC), summing to 22 min.", "r²SCAN single point, 23 runs: from 8 s (28 atoms, 16 k-points, cell with vacuum) to 3.2 min (70 atoms, 66 k-points, cell with vacuum) on 16 vCPUs, summing to 17 min.", "r²SCAN single point, 11 runs: from 6 s (14 atoms, 48 k-points) to 38 s (28 atoms, 36 k-points) on 4 vCPUs, summing to 4.8 min.", "r²SCAN relaxation in a fixed cell (28 atoms, 16 k-points, cell with vacuum, 5 steps): 4 s on one H100 GPU.", "r²SCAN relaxation in a fixed cell, 11 runs (cell with vacuum): from 18 s (56 atoms, 8 k-points, 7 steps) to 97 s (140 atoms, 4 k-points, 7 steps) on 16 vCPUs, summing to 8.1 min.", "r²SCAN single point with band energies, 6 runs (cell with vacuum): from 42 s (42 atoms, 16 k-points, bands at 38 k-points) to 2.8 min (140 atoms, 8 k-points, bands at 13 k-points) on 16 vCPUs (AMD EPYC), summing to 9.8 min.", "r²SCAN single point with band energies, 2 runs (14 atoms, bands at 1 k-point): 7 s (32 k-points) and 8 s (48 k-points) on 4 vCPUs (AMD EPYC).", "HSE06 single point with band energies (14 atoms, 32 k-points, bands at 2 k-points): 18 s on 16 vCPUs (AMD EPYC).", "HSE06 single point, 6 runs (cell with vacuum): from 33 s (28 atoms, 9 k-points) to 2.5 min (84 atoms, 3 k-points) on 16 vCPUs (AMD EPYC), summing to 8.1 min.", "Together these used 18 vCPU-hours and 4 s of an H100.", "These runs were for 8 cuts of its faces together."]}}